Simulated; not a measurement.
{"material": "amorphous SiO₂/largely crystalline HfO₂ with an oxide layer of 75% Ho and 25% Gd", "family": "dipole layers between amorphous silica and largely crystalline hafnia", "design": {"dopant": "Ho", "codopant": "Gd", "share": 25}, "added_cations_1e14_per_cm2": {"Gd": 1.81, "Ho": 5.44}, "method": "Learned potentials made this structure. NEP89 quenched the two films, and PET-MAD relaxed them, and then, with every mass set to 25 u, melted the middle of the stack at 5000 K, held it at 3200 K for 4.5 ps, cooled it to 1400 K in 9 ps and then to 100 K, and relaxed it. r²SCAN in VASP at 420 eV (PAW, Γ point, dipole correction) then relaxed it for up to 12 steps, towards 0.12 eV/Å. Atoms tagged 0 stayed where the potentials put them, and those tagged 2 moved as one body. A threshold shift is the vacuum step of a blank, which is the same stack with a layer of HfO₂, less this stack's. The learned potential is poor for open 4f shells, so it melted Y in place of Gd, and only the DFT relaxation tells the two apart. There Gd is trivalent, with its 4f electrons held in the core, so their levels are left out of the gap. The learned potential is poor for open 4f shells, so it melted Y in place of Ho, and only the DFT relaxation tells the two apart. There Ho is trivalent, with its 4f electrons held in the core, so their levels are left out of the gap. Our DFT code has no PAW file of Eu, Gd or Yb with 4f in the core, so VASP calculated these cells. The undoped ones are our DFT code's.", "check_against_measurements": "This method missed its check: for six elements, differences between mean shifts were 0.32 V off, where 0.25 was allowed and predicting no change gives 0.44. That supports a large change's direction, and not its size. The other quantities are unchecked. Measured with Gd alone, in other stacks: about −0.35 V from a cap of unknown dose, though +0.11 V without the gate's silicon overlayer (Caraveo-Frescas et al., Applied Physics Letters, 2012). No measured shift was compared for Ho.", "limits": "There is no silicon channel, gate metal or fixed charge, and the layer was put at the interface by hand. The potentials have no explicit long-range electrostatics. PET-MAD's energies favour large dipoles more than r²SCAN's do, so it probably exaggerates differences between layers. The slab's free faces can set its gap. The melt's height is fixed by an assumed volume for each oxide, which the added thickness mostly repeats.", "note": "This is one small glass. Its step scatters from glass to glass by 0.6 to 1.2 V, depending on the layer, so only the mean of many is a prediction. A state's shares are of its weight inside VASP's PAW spheres, and another division would give other shares.", "caution": "Some of these results are doubtful; see the notes after them.", "zero_of_the_shifts": "The blank only adds HfO₂ to HfO₂, which should shift nothing, yet its vacuum step lies 0.26 ± 0.05 V from that of the stack with no layer, for an unknown cause. So the zero of these shifts is unsure by about that much, and those from the blank were mostly more negative than the measured ones. This layer's mean shift is negative from the blank and positive from the stack with no layer, so the calculation doesn't show which way it moves a threshold.", "threshold_shift_of_all_cells_V": {"mean": -0.245, "standard_error": 0.076, "cells": 127, "mean_from_the_stack_with_no_layer": 0.015}, "r2SCAN": {"vacuum_step_hafnia_less_silica_eV": -0.379, "slab_gap_eV": 4.165, "highest_filled_state_shares": {"Si": 0.0, "O": 0.86, "Hf": 0.06, "Gd": 0.0, "Ho": 0.08}, "lowest_empty_state_shares": {"Si": 0.2, "O": 0.4, "Hf": 0.16, "Gd": 0.13, "Ho": 0.11}, "threshold_shift_V": -1.462, "largest_force_left_eV_per_angstrom": 0.208, "dopants": {"Gd": {"effective_coordination_number": 4.09, "oxygen_bond_angstrom": 2.196, "share_of_its_oxygens_on_Si": 0.43, "share_of_its_oxygens_on_Hf": 0.29}, "Ho": {"effective_coordination_number": 5.32, "oxygen_bond_angstrom": 2.218, "share_of_its_oxygens_on_Si": 0.24, "share_of_its_oxygens_on_Hf": 0.72}}, "Si_O_Si_bridges": 44, "oxygens_on_one_Si": 8, "O_O_bonds": 0}, "structure_from_the_learned_potentials": {"cell_angstrom": [10.5, 10.5, 29.0], "elements": "Si O O O O Si Si O O O Si O Si O O Si Si O Si Si O O O O O O O Si O O Si O O O O O O O Si O Si Si O O Si O Si O O O O Si O O O O Si O O O Si O O Si O O Si O O Si Si Si O O O O Hf O O Hf Hf O O O O O Hf O O O O O Hf O O O Hf O O O O O O Hf O O Hf Hf Hf O O O O O Hf O O Hf Hf Hf O O Hf O O Hf O O O O Hf Hf O O Hf O Hf O Hf Hf O Hf Hf O Gd Ho O O O O O O Gd O O Ho Ho O Ho Ho Ho O O O", "tags": "11111010010010001101010101001101001111001001101010010010000111100101101111211121121112111212112221221111212212122111111222222121212211222212222211111111111111111111", "positions_angstrom": [[3.409, 2.88, 14.441], [7.017, 9.249, 11.973], [4.284, 8.287, 11.759], [1.467, 9.77, 14.034], [3.025, 8.06, 17.021], [1.683, 9.349, 5.77], [9.173, 6.918, 9.466], [3.358, 4.165, 8.366], [4.925, 0.256, 5.528], [8.537, 8.267, 10.11], [9.61, 0.079, 5.955], [5.833, 0.377, 7.995], [2.337, 5.641, 13.488], [0.012, 7.313, 8.647], [5.95, 8.423, 5.199], [5.747, 9.278, 8.265], [8.786, 1.974, 9.806], [1.034, 5.073, 12.584], [7.364, 8.308, 6.043], [5.45, 1.352, 12.975], [2.105, 6.207, 7.614], [2.872, 4.403, 14.359], [8.967, 1.576, 5.777], [6.848, 2.001, 12.589], [4.511, 8.769, 7.319], [5.624, 9.02, 9.804], [7.072, 8.589, 7.626], [4.584, 9.181, 5.725], [4.337, 2.851, 15.761], [1.062, 1.049, 12.072], [1.116, 0.447, 8.075], [4.285, 2.466, 13.147], [8.209, 4.13, 6.467], [3.106, 8.949, 5.047], [7.439, 5.004, 15.846], [1.73, 7.233, 11.293], [8.392, 0.436, 10.319], [4.951, 0.3, 11.81], [8.014, 2.541, 6.699], [8.266, 6.064, 8.367], [8.502, 9.534, 11.129], [0.682, 6.831, 7.242], [0.907, 7.991, 6.164], [9.796, 0.756, 14.189], [5.449, 9.355, 11.346], [1.533, 2.036, 8.06], [0.321, 10.462, 13.138], [8.243, 2.182, 8.271], [1.487, 5.035, 9.941], [2.145, 10.183, 7.082], [6.48, 2.259, 6.291], [1.322, 1.43, 10.488], [10.131, 0.107, 7.512], [10.202, 5.732, 6.586], [6.664, 4.662, 12.43], [7.892, 6.78, 5.873], [8.597, 5.654, 6.817], [3.987, 2.076, 7.1], [8.492, 9.428, 5.635], [8.946, 3.533, 13.122], [0.792, 5.867, 11.15], [3.707, 6.456, 9.781], [8.031, 3.116, 10.644], [5.31, 1.259, 6.732], [0.48, 10.253, 5.076], [2.792, 2.135, 10.017], [3.064, 2.584, 8.299], [1.263, 0.016, 9.628], [3.598, 5.922, 12.455], [2.675, 5.5, 8.933], [3.373, 7.024, 11.275], [7.632, 3.41, 12.213], [0.126, 0.121, 20.298], [5.495, 2.617, 17.988], [1.942, 9.255, 22.139], [9.724, 9.567, 12.209], [7.168, 9.557, 18.513], [10.402, 9.728, 16.656], [8.94, 9.255, 22.137], [10.482, 9.45, 18.656], [1.943, 6.323, 19.79], [3.692, 8.929, 23.952], [1.796, 5.066, 18.227], [2.07, 2.353, 17.783], [5.74, 8.183, 18.677], [1.938, 1.282, 21.937], [0.375, 3.619, 17.744], [10.437, 2.06, 16.357], [3.701, 5.246, 20.278], [5.441, 4.004, 22.138], [5.326, 5.397, 18.142], [8.942, 4.007, 22.141], [5.28, 6.513, 19.753], [9.037, 5.751, 17.961], [3.691, 1.236, 23.892], [0.19, 6.488, 23.902], [3.693, 10.368, 22.421], [8.863, 0.457, 18.314], [7.192, 6.487, 23.897], [1.942, 4.007, 22.136], [0.16, 5.364, 20.369], [7.099, 0.068, 20.272], [3.756, 0.043, 20.253], [3.787, 9.218, 18.372], [0.194, 3.677, 23.951], [5.44, 0.193, 18.208], [5.441, 7.783, 23.528], [0.19, 10.37, 22.422], [5.474, 1.264, 16.388], [7.19, 3.677, 23.953], [0.408, 2.615, 19.762], [0.19, 8.931, 23.951], [8.939, 1.283, 21.941], [3.686, 2.577, 19.924], [5.469, 1.557, 19.845], [7.401, 9.732, 16.42], [0.126, 4.558, 15.868], [8.978, 1.826, 19.865], [9.107, 6.509, 19.758], [8.94, 7.783, 23.528], [8.942, 6.534, 21.943], [3.693, 6.487, 23.9], [5.441, 2.532, 23.527], [5.439, 1.282, 21.941], [0.191, 1.237, 23.894], [2.042, 1.39, 19.783], [7.189, 8.928, 23.952], [1.914, 10.271, 18.426], [5.439, 6.53, 21.944], [8.666, 8.382, 19.086], [8.941, 2.532, 23.527], [1.94, 7.784, 23.531], [3.469, 7.711, 19.71], [9.021, 3.154, 18.32], [0.192, 5.122, 22.428], [5.442, 9.254, 22.135], [3.692, 5.121, 22.426], [7.192, 1.236, 23.898], [8.945, 0.738, 16.194], [7.192, 5.119, 22.426], [1.94, 6.534, 21.947], [1.941, 2.532, 23.523], [7.192, 10.37, 22.424], [3.691, 3.678, 23.951], [6.912, 9.006, 14.394], [3.706, 3.917, 18.175], [1.926, 6.862, 14.375], [5.663, 0.495, 14.342], [2.077, 2.013, 14.572], [3.816, 10.448, 16.278], [7.219, 5.732, 20.16], [7.375, 1.94, 16.163], [6.342, 5.782, 14.201], [8.022, 7.202, 14.333], [5.247, 7.748, 14.5], [0.112, 3.096, 14.265], [1.704, 0.605, 16.245], [10.397, 2.178, 10.063], [9.238, 6.186, 15.862], [7.177, 4.146, 17.847], [3.221, 8.484, 14.971], [7.15, 2.682, 20.027], [9.738, 6.091, 10.772], [0.536, 7.656, 19.251]]}, "structure_after_r2SCAN": {"cell_angstrom": [10.5, 10.5, 29.0], "elements": "Si O O O O Si Si O O O Si O Si O O Si Si O Si Si O O O O O O O Si O O Si O O O O O O O Si O Si Si O O Si O Si O O O O Si O O O O Si O O O Si O O Si O O Si O O Si Si Si O O O O Hf O O Hf Hf O O O O O Hf O O O O O Hf O O O Hf O O O O O O Hf O O Hf Hf Hf O O O O O Hf O O Hf Hf Hf O O Hf O O Hf O O O O Hf Hf O O Hf O Hf O Hf Hf O Hf Hf O Gd Ho O O O O O O Gd O O Ho Ho O Ho Ho Ho O O O", "tags": "11111010010010001101010101001101001111001001101010010010000111100101101111211121121112111212112221221111212212122111111222222121212211222212222211111111111111111111", "positions_angstrom": [[3.397, 2.894, 14.365], [7.0, 9.251, 11.936], [4.233, 8.351, 11.721], [1.471, 9.764, 13.967], [3.008, 8.012, 16.934], [1.683, 9.349, 5.77], [9.169, 6.914, 9.466], [3.358, 4.165, 8.366], [4.925, 0.256, 5.528], [8.518, 8.259, 10.086], [9.61, 0.079, 5.955], [5.833, 0.377, 7.995], [2.338, 5.639, 13.46], [0.012, 7.313, 8.647], [5.95, 8.423, 5.199], [5.747, 9.278, 8.265], [8.774, 1.969, 9.807], [1.058, 5.036, 12.553], [7.364, 8.308, 6.043], [5.43, 1.338, 12.912], [2.105, 6.207, 7.614], [3.014, 4.462, 14.316], [8.967, 1.576, 5.777], [6.857, 1.988, 12.618], [4.511, 8.769, 7.319], [5.629, 8.987, 9.788], [7.072, 8.589, 7.626], [4.584, 9.181, 5.725], [4.312, 2.822, 15.689], [1.055, 1.05, 12.041], [1.116, 0.447, 8.075], [4.278, 2.469, 13.076], [8.209, 4.13, 6.467], [3.106, 8.949, 5.047], [7.287, 4.786, 15.815], [1.7, 7.24, 11.266], [8.383, 0.427, 10.297], [4.969, 0.364, 11.661], [8.014, 2.541, 6.699], [8.266, 6.064, 8.367], [8.486, 9.525, 11.1], [0.682, 6.831, 7.242], [0.907, 7.991, 6.164], [9.777, 0.721, 14.083], [5.433, 9.38, 11.309], [1.533, 2.036, 8.06], [0.322, 10.432, 13.067], [8.243, 2.182, 8.271], [1.474, 5.033, 9.923], [2.145, 10.183, 7.082], [6.48, 2.259, 6.291], [1.322, 1.434, 10.471], [10.131, 0.107, 7.512], [10.202, 5.732, 6.586], [6.544, 4.616, 12.382], [7.892, 6.78, 5.873], [8.597, 5.654, 6.817], [3.987, 2.076, 7.1], [8.492, 9.428, 5.635], [8.902, 3.625, 13.091], [0.784, 5.856, 11.143], [3.692, 6.479, 9.767], [8.008, 3.099, 10.643], [5.31, 1.259, 6.732], [0.48, 10.253, 5.076], [2.797, 2.131, 9.999], [3.064, 2.584, 8.299], [1.278, 0.011, 9.62], [3.587, 5.959, 12.414], [2.675, 5.5, 8.933], [3.346, 7.065, 11.252], [7.584, 3.419, 12.201], [0.119, 0.049, 20.142], [5.524, 2.584, 17.87], [1.931, 9.177, 21.957], [9.736, 9.528, 12.146], [7.184, 9.482, 18.38], [10.46, 9.685, 16.531], [8.93, 9.177, 21.956], [10.487, 9.383, 18.521], [1.928, 6.251, 19.624], [3.682, 8.851, 23.77], [1.787, 4.978, 18.084], [2.069, 2.289, 17.644], [5.737, 8.147, 18.583], [1.927, 1.204, 21.756], [0.372, 3.533, 17.623], [10.394, 1.97, 16.266], [3.675, 5.178, 20.116], [5.43, 3.925, 21.956], [5.258, 5.375, 18.005], [8.931, 3.929, 21.959], [5.234, 6.476, 19.61], [8.946, 5.786, 17.801], [3.68, 1.158, 23.71], [0.179, 6.41, 23.72], [3.682, 10.29, 22.239], [8.864, 0.394, 18.172], [7.181, 6.409, 23.715], [1.932, 3.929, 21.954], [0.145, 5.291, 20.186], [7.105, 0.028, 20.116], [3.761, -0.032, 20.082], [3.798, 9.176, 18.26], [0.183, 3.599, 23.769], [5.482, 0.139, 18.055], [5.43, 7.705, 23.346], [0.18, 10.292, 22.24], [5.437, 1.24, 16.28], [7.179, 3.599, 23.771], [0.402, 2.523, 19.602], [0.18, 8.853, 23.769], [8.928, 1.205, 21.759], [3.689, 2.49, 19.766], [5.485, 1.494, 19.691], [7.528, 9.502, 16.336], [0.087, 4.453, 15.754], [8.968, 1.76, 19.711], [9.119, 6.484, 19.61], [8.93, 7.705, 23.346], [8.932, 6.456, 21.762], [3.682, 6.409, 23.718], [5.43, 2.453, 23.345], [5.428, 1.204, 21.759], [0.18, 1.159, 23.712], [2.041, 1.324, 19.634], [7.179, 8.85, 23.77], [1.909, 10.213, 18.3], [5.428, 6.452, 21.762], [8.673, 8.369, 19.047], [8.931, 2.454, 23.345], [1.93, 7.706, 23.35], [3.45, 7.645, 19.557], [9.009, 3.132, 18.198], [0.181, 5.044, 22.247], [5.432, 9.175, 21.954], [3.681, 5.043, 22.244], [7.181, 1.158, 23.716], [8.952, 0.598, 16.076], [7.181, 5.041, 22.244], [1.929, 6.456, 21.765], [1.931, 2.454, 23.342], [7.182, 10.292, 22.242], [3.68, 3.6, 23.77], [6.842, 8.846, 14.347], [3.698, 3.849, 18.06], [1.875, 6.852, 14.326], [5.54, 0.403, 14.236], [2.038, 2.075, 14.496], [3.792, 10.405, 16.2], [7.205, 5.66, 19.964], [7.33, 1.676, 15.945], [6.055, 5.589, 14.222], [7.81, 6.963, 14.22], [5.114, 7.662, 14.465], [0.015, 2.984, 14.209], [1.71, 0.59, 16.153], [10.388, 2.166, 10.046], [9.042, 5.93, 15.675], [7.148, 4.178, 17.936], [3.156, 8.456, 14.919], [7.148, 2.634, 19.896], [9.728, 6.079, 10.769], [0.519, 7.595, 19.132]]}, "notes_on_the_results": {"known_limit": "Where our DFT code holds a lanthanide's 4f shell in the core, it uses pslibrary's PAW files with an added f projector. That projector was set by agreement with VASP, so a repeat in VASP isn't wholly independent. "}, "run_times": ["melt and quench of 2 cells with the learned potential PET-MAD, 64 runs (164 atoms): 2,476 to 5,236 s each on 4 vCPUs (AMD EPYC, Intel Xeon).", "r²SCAN relaxation in VASP, 128 runs (164 atoms): 1,748 to 6,874 s each on 16 vCPUs (AMD EPYC, Intel Xeon).", "HSE06 single point in VASP, 4 runs (164 atoms): 1,313 to 2,103 s each on 16 vCPUs (AMD EPYC, Intel Xeon)."]}